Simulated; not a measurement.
{"material": "amorphous Si₇₁B₂₉ oxide", "family": "silicate glasses and oxynitrides", "design": {"base": "Si", "second": "B", "second_percent": 29, "third": null, "third_percent": 0, "fourth": null, "fourth_percent": 0, "nitrogen": 0}, "nominal_atomic_percent": {"B": 10.16, "O": 64.97, "Si": 24.87}, "method": "One cell of this glass, which learned potentials quenched from the melt and DFT then relaxed. One cell's values scatter about the glass's. Springs kept the hot anions from pairing. So fast a quench leaves more disorder than a real glass has, and the composition may really crystallise or unmix. VASP then calculated the cells in r²SCAN+rVV10 at one k-point, without spin. A cell counts as relaxed if no force is over 0.15 eV/Å. A learned potential proposes how the ions follow a strain or a field, and directions in which it slides are pinned. That can leave one cell's modulus a fifth too high. The moduli are Voigt's averages, an upper bound. Neighbours are counted within 1.32 times the cation's usual distance to its three nearest anions, and their means are over the cations. The mean bond length averages each kind of bond's median. The formation energy is from the elements' crystals and molecules, whose runs had their own cutoff and k-meshes, with no correction. The electrons' responses are plain r²SCAN's. The spectrum is of independent electrons on a finer mesh, with the empty bands raised by HSE06's shift. Tauc's line is fitted where α is 30,000 to 200,000 per cm, and no gap is given where it ends well below the cells' lowest transitions. The index is at 633 nm, from ε∞ in a finite field, with that spectrum's dispersion.", "check_against_measurements": {"summary": "Against measurements on dense films and bulk glasses of oxides and oxynitrides, this method's mean error, and its root-mean-square error in a change, were: density 1% low and 5% (45 cases); Young's modulus 18% low and 21% (29 cases); index 1% high and 3% (34 cases); dielectric constant κ 3% low and 37% (76 cases); Tauc gap 13% low and 23% (31 cases, and 1 with no value). Over amorphous materials of all sorts, they were 1% high and 2% for 50 bond lengths, and 1% high and 13% for 53 coordination numbers. No formation energy or thermal conductivity was compared.", "properties": {"density": {"bar": "met", "least_change_taken_as_resolved": "12%"}, "Young's modulus": {"bar": "missed, with an error in a change of 21% (23% among films), against a bar of 11% and 64% for predicting no change", "least_change_taken_as_resolved": "26%"}, "refractive index": {"bar": "missed, with an error in a change of 4.1% among films, against a bar of 3.5% and 19% for predicting no change", "least_change_taken_as_resolved": "7%"}, "dielectric constant κ": {"bar": "missed, with an error in a change of 37% (45% among films), against a bar of 15% and 90% for predicting no change", "least_change_taken_as_resolved": "57%"}, "Tauc gap": {"bar": "missed, with an error in a change of 23%, against a bar of 9% and 39% for predicting no change", "least_change_taken_as_resolved": "26%"}, "mean bond length": {"bar": "missed, with an error in a change of 2.7% among films, against a bar of 2% and 22% for predicting no change", "least_change_taken_as_resolved": "4%"}, "mean coordination number": {"bar": "missed, with an error in a change of 13% (15% among films), against a bar of 10% and 69% for predicting no change", "least_change_taken_as_resolved": "17%"}}}, "atoms_in_the_cell": {"B": 10, "O": 65, "Si": 25}, "density_g_per_cm3": 1.983, "youngs_modulus_gpa": 51.938, "mean_coordination": 3.714, "mean_bond_length_angstrom": 1.559, "formation_energy_ev_per_atom": -2.879, "bulk_modulus_gpa": 33.0, "shear_modulus_gpa": 20.982, "failures": [], "structure_from_the_learned_potential": {"cubic_cell_side_angstrom": 11.575, "positions_angstrom": {"B": [[11.348, 2.78, 7.854], [0.491, 5.903, 0.12], [9.778, 1.999, 0.491], [2.505, 9.675, 11.331], [0.026, 3.481, 0.281], [2.635, 10.989, 6.843], [0.072, 0.901, 9.352], [1.294, 6.747, 9.467], [8.158, 2.389, 10.221], [1.329, 3.277, 9.631]], "O": [[6.679, 8.054, 0.016], [7.13, 11.005, 8.096], [2.627, 3.189, 9.953], [2.496, 7.094, 8.934], [9.335, 7.476, 7.697], [9.36, 9.534, 4.143], [6.083, 10.688, 10.486], [4.707, 0.032, 3.573], [1.603, 9.067, 0.581], [10.917, 1.617, 8.439], [5.926, 9.631, 2.09], [10.867, 9.141, 1.968], [10.674, 10.096, 8.355], [8.274, 11.385, 5.799], [11.025, 0.147, 10.305], [1.431, 0.892, 9.205], [9.367, 2.425, 10.84], [1.417, 10.467, 7.111], [7.053, 3.435, 0.96], [5.694, 11.141, 5.93], [9.041, 1.102, 1.208], [7.527, 3.595, 10.001], [10.815, 9.176, 10.894], [3.794, 9.892, 0.168], [3.828, 0.512, 10.369], [3.407, 11.287, 7.94], [0.86, 3.47, 8.347], [5.24, 6.312, 4.834], [11.533, 7.024, 0.651], [6.752, 1.79, 6.865], [5.24, 0.346, 1.066], [7.519, 1.244, 9.894], [5.076, 3.167, 10.778], [4.516, 1.898, 5.58], [8.035, 2.553, 3.209], [10.823, 10.925, 5.809], [4.271, 6.55, 7.159], [11.479, 8.437, 6.548], [0.251, 4.728, 0.773], [2.114, 10.113, 10.083], [6.291, 4.575, 3.184], [4.57, 2.595, 8.181], [11.199, 5.839, 6.755], [8.83, 4.97, 7.515], [3.072, 11.228, 5.582], [0.121, 7.177, 8.929], [7.635, 6.648, 9.452], [6.846, 6.541, 6.974], [9.68, 4.834, 4.916], [9.674, 0.54, 3.73], [10.109, 7.077, 3.414], [8.783, 4.932, 2.437], [4.225, 5.007, 9.174], [6.013, 7.085, 2.373], [5.597, 4.236, 6.439], [1.281, 5.926, 10.571], [6.147, 5.544, 11.254], [5.077, 7.387, 9.613], [0.405, 3.086, 10.616], [8.308, 8.439, 2.004], [10.876, 2.597, 1.041], [8.689, 10.421, 10.113], [10.656, 3.237, 6.776], [7.251, 0.111, 2.844], [7.751, 6.486, 4.256]], "Si": [[7.366, 11.231, 9.668], [5.366, 2.66, 6.758], [11.473, 10.002, 6.946], [4.134, 3.439, 9.491], [5.5, 5.867, 6.365], [10.073, 4.707, 6.478], [9.659, 8.559, 2.89], [6.986, 0.174, 6.681], [7.539, 3.869, 2.433], [5.774, 11.207, 2.424], [2.692, 11.476, 9.389], [4.494, 0.315, 5.149], [0.031, 8.64, 0.614], [8.137, 6.397, 7.93], [4.768, 11.145, 11.308], [6.291, 6.136, 3.637], [9.15, 5.826, 3.756], [6.43, 3.969, 11.142], [6.394, 6.936, 10.464], [10.938, 7.249, 7.491], [3.998, 6.532, 8.749], [6.743, 8.322, 1.617], [8.526, 1.088, 2.741], [10.285, 10.326, 9.911], [9.518, 10.975, 4.867]]}}, "structure_relaxed_by_dft": {"cubic_cell_side_angstrom": 11.571, "positions_angstrom": {"B": [[11.335, 2.781, 7.853], [0.463, 5.883, 0.119], [9.765, 1.968, 0.482], [2.51, 9.678, 11.333], [0.009, 3.46, 0.296], [2.632, 10.993, 6.844], [0.07, 0.9, 9.357], [1.281, 6.724, 9.462], [8.151, 2.381, 10.205], [1.327, 3.279, 9.643]], "O": [[6.69, 8.063, 0.018], [7.135, 10.994, 8.086], [2.63, 3.196, 9.944], [2.499, 7.077, 8.965], [9.331, 7.483, 7.671], [9.366, 9.531, 4.155], [6.076, 10.679, 10.479], [4.698, 0.035, 3.569], [1.601, 9.072, 0.579], [10.916, 1.607, 8.431], [5.925, 9.636, 2.088], [10.865, 9.146, 1.969], [10.669, 10.088, 8.357], [8.271, 11.391, 5.784], [11.015, 0.146, 10.309], [1.432, 0.9, 9.224], [9.359, 2.412, 10.828], [1.413, 10.478, 7.126], [7.076, 3.431, 0.947], [5.689, 11.141, 5.925], [9.015, 1.073, 1.192], [7.524, 3.594, 9.983], [10.81, 9.168, 10.892], [3.799, 9.902, 0.181], [3.827, 0.525, 10.376], [3.408, 11.298, 7.94], [0.835, 3.482, 8.366], [5.233, 6.305, 4.828], [11.534, 7.025, 0.644], [6.755, 1.79, 6.862], [5.259, 0.359, 1.063], [7.502, 1.239, 9.887], [5.079, 3.169, 10.786], [4.512, 1.899, 5.585], [8.056, 2.555, 3.196], [10.82, 10.933, 5.817], [4.269, 6.545, 7.166], [11.483, 8.442, 6.538], [0.192, 4.719, 0.783], [2.13, 10.109, 10.076], [6.296, 4.571, 3.17], [4.578, 2.594, 8.186], [11.193, 5.838, 6.743], [8.832, 4.975, 7.515], [3.064, 11.228, 5.579], [0.123, 7.182, 8.91], [7.641, 6.664, 9.444], [6.843, 6.537, 6.966], [9.674, 4.827, 4.906], [9.685, 0.532, 3.716], [10.11, 7.079, 3.418], [8.784, 4.944, 2.422], [4.246, 5.009, 9.179], [6.015, 7.088, 2.372], [5.602, 4.236, 6.439], [1.23, 5.883, 10.55], [6.167, 5.548, 11.248], [5.079, 7.394, 9.618], [0.421, 3.063, 10.64], [8.307, 8.444, 2.014], [10.862, 2.556, 1.045], [8.681, 10.415, 10.111], [10.648, 3.234, 6.769], [7.243, 0.119, 2.868], [7.749, 6.479, 4.254]], "Si": [[7.358, 11.222, 9.659], [5.368, 2.661, 6.762], [11.472, 10.005, 6.948], [4.139, 3.44, 9.496], [5.495, 5.865, 6.362], [10.067, 4.703, 6.468], [9.662, 8.563, 2.896], [6.988, 0.174, 6.674], [7.55, 3.869, 2.42], [5.773, 11.211, 2.426], [2.694, 11.482, 9.391], [4.487, 0.318, 5.146], [0.033, 8.637, 0.617], [8.135, 6.404, 7.92], [4.771, 11.151, 11.308], [6.286, 6.131, 3.633], [9.151, 5.826, 3.75], [6.439, 3.97, 11.135], [6.403, 6.945, 10.463], [10.936, 7.252, 7.474], [4.003, 6.532, 8.756], [6.744, 8.326, 1.619], [8.527, 1.08, 2.736], [10.278, 10.32, 9.914], [9.522, 10.978, 4.867]]}}, "run_times": ["melt and quench on the learned potential PET-MAD-S 1.6, 4 runs (97 to 100 atoms): 4,007 to 4,420 s each on 4 vCPUs (AMD EPYC, Intel Xeon).", "r²SCAN+rVV10 relaxation in VASP, 6 runs (97 to 100 atoms): 231 to 648 s each on 16 vCPUs (AMD EPYC, Intel Xeon).", "r²SCAN response to a field in VASP, 4 runs (97 to 100 atoms): 569 to 1,422 s each on 16 vCPUs (AMD EPYC, Intel Xeon).", "r²SCAN response to a field in VASP (again, by damped steps, as the Born charges had missed their sum rule), 3 runs (97 to 100 atoms): 1,090 to 2,147 s each on 16 vCPUs (AMD EPYC, Intel Xeon).", "r²SCAN+rVV10 force constants in VASP, 4 runs (97 to 100 atoms): 426 to 659 s each on 16 vCPUs (AMD EPYC, Intel Xeon).", "r²SCAN+rVV10 elastic constants in VASP, 6 runs (97 to 100 atoms): 658 to 1,314 s each on 16 vCPUs (AMD EPYC, Intel Xeon).", "HSE06 levels in VASP, 4 runs (97 to 100 atoms): 112 to 156 s each on 16 vCPUs (AMD EPYC, Intel Xeon).", "r²SCAN optical spectrum in VASP, 4 runs (97 to 100 atoms): 348 to 626 s each on 16 vCPUs (AMD EPYC, Intel Xeon).", "melt and quench on the learned potential PET-MAD-S 1.6 (with VASP's single points, to correct its pressure), 2 runs (97 to 100 atoms): 2,573 to 3,100 s each on 4 vCPUs (Intel Xeon)."]}